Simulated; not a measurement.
{"material": "amorphous W₅₉Mo₃₁B₁₀", "nominal_atomic_percent": {"B": 10.0, "Mo": 31.0, "W": 59.0}, "how_its_cells_were_made": "The learned potential PET-MAD-S 1.6 cooled 6 melts of about 100 atoms (starting temperature 4500 K) at 120 K/ps, with its pressure corrected to DFT's, to 45% of their starting temperature, and then to 300 K in a few ps. VASP, in r²SCAN at one k-point, without spin, then relaxed each glass's atoms and volume at 0 K. So fast a quench leaves more disorder than a real glass has, and the composition may really crystallise or unmix.", "cell": "Number 5 of 6. One cell's values scatter about the glass's.", "atoms_in_the_cell": {"B": 10, "Mo": 31, "W": 59}, "structure": {"method": "A learned potential's quench, relaxed in r²SCAN by VASP.", "cubic_cell_side_angstrom": 11.52, "positions_angstrom": {"B": [[6.86, 4.68, 0.54], [4.7, 7.51, 1.4], [0.14, 2.66, 5.32], [1.15, 11.52, 7.57], [2.51, 8.02, 7.07], [11.19, 11.15, 4.69], [3.85, 5.35, 10.43], [1.84, 2.05, 10.02], [7.57, 1.08, 0.46], [0.29, 6.28, 9.59]], "Mo": [[9.95, 3.74, 3.97], [10.91, 3.48, 1.15], [1.29, 4.4, 10.48], [2.92, 7.34, 2.71], [7.63, 6.03, 10.48], [5.73, 2.36, 4.15], [1.42, 3.16, 3.46], [2.63, 7.04, 0.19], [5.85, 3.98, 10.06], [3.3, 3.81, 8.51], [0.13, 5.84, 2.92], [6.94, 6.48, 5.91], [4.52, 7.59, 6.07], [7.81, 8.67, 3.84], [4.69, 5.29, 1.13], [5.67, 10.25, 10.58], [6.9, 7.86, 8.4], [5.12, 4.68, 5.9], [2.95, 9.56, 10.57], [10.07, 10.35, 2.95], [11.45, 1.16, 3.07], [10.3, 9.66, 8.61], [2.69, 5.7, 6.63], [6.15, 9.2, 1.71], [7.82, 10.43, 8.21], [3.65, 3.1, 11.1], [10.25, 9.61, 0.03], [8.84, 0.15, 10.17], [9.99, 4.71, 9.7], [3.19, 2.8, 5.64], [2.62, 6.81, 9.1]], "W": [[5.41, 2.57, 7.39], [1.73, 9.57, 8.42], [10.65, 7.86, 4.55], [1.45, 0.78, 5.45], [11.03, 6.3, 0.24], [1.97, 4.79, 1.38], [9.23, 10.39, 5.69], [7.47, 0.97, 6.3], [0.61, 4.75, 8.01], [0.25, 9.77, 6.27], [0.55, 8.26, 1.92], [3.32, 5.1, 3.92], [4.63, 0.51, 5.39], [7.66, 4.83, 8.1], [3.51, 9.67, 1.48], [8.92, 4.93, 1.5], [6.33, 9.58, 5.99], [6.68, 4.48, 3.2], [1.2, 2.2, 7.8], [5.6, 0.27, 1.88], [3.51, 0.56, 0.05], [9.58, 1.28, 4.83], [1.0, 10.78, 1.09], [3.83, 2.82, 2.32], [9.7, 7.23, 9.22], [10.09, 3.06, 6.97], [2.9, 0.54, 3.07], [8.38, 3.02, 11.14], [9.35, 7.74, 1.78], [8.95, 8.05, 6.61], [5.5, 6.96, 3.66], [0.46, 5.0, 5.35], [4.56, 9.59, 3.93], [8.38, 1.9, 2.52], [5.51, 11.48, 7.83], [5.94, 1.36, 10.25], [10.91, 2.32, 9.87], [5.12, 5.88, 8.36], [8.7, 6.15, 3.99], [1.41, 10.01, 3.71], [0.59, 0.01, 10.02], [8.13, 10.62, 1.27], [7.72, 3.67, 5.67], [3.19, 0.44, 8.85], [8.01, 2.2, 8.6], [5.16, 7.55, 10.72], [1.36, 1.97, 0.73], [10.35, 0.57, 7.7], [7.19, 11.27, 3.91], [0.27, 7.32, 7.41], [7.84, 8.85, 10.75], [4.41, 8.96, 8.34], [6.11, 2.74, 1.11], [3.13, 10.05, 6.1], [1.78, 7.59, 4.95], [6.94, 6.78, 1.45], [9.72, 5.58, 6.59], [0.55, 8.37, 10.37], [10.15, 0.85, 0.69]]}}, "density": {"method": "The volume that VASP's r²SCAN gave after the learned potential's quench.", "known_error": "Against 31 measured amorphous metals it was 3% high on average, and its root-mean-square error in a change was 9%.", "g_per_cm3": 15.1}, "resistivity": {"method": "Calculated by the Kubo–Greenwood formula, in r²SCAN without spin, by our plane-wave PAW DFT code, at 500 eV on a shifted 3×3×3 mesh. The formula's delta function is broadened to a half-width of 0.1 eV at 1/e of its height. The conductivity is averaged over the axes. The structure is VASP's relaxed one, with no thermal motion, so the temperature enters only by the Fermi function. Spin–orbit coupling, localisation beyond the cell, and a real sample's impurities, voids and surfaces are left out.", "known_error": "It narrowly missed our bar on 93 measured amorphous metals with under 40% of Mn, Fe and Co. It was about 10% low on average, and the root-mean-square error of the logarithm was 26% (32% among films), against 53% for one constant. By a split made afterwards, the 71 that are based on transition metals give 21% against 28%, with 83% of clearly different pairs in the right order, where our bar is 85%. All ten that measure over 300 µΩ cm came out at 0.4 to 0.7 of that. Only one of the 93 held nitrogen, and none was a boride or phosphide of an early transition metal.", "cautions": ["Some of these results are doubtful; see the notes after them."], "at_300_k_microohm_cm": 136.0, "at_other_broadenings_microohm_cm": {"0.05 eV": 149.0, "0.2 eV": 132.0, "0.4 eV": 128.0}, "notes_on_the_results": {"cautions": ["In this cell, the program found no broadening at which the conductivity is level at 300 K.", "Among the checked alloys that were calculated at 100 to 200 µΩ cm, one constant did as well as this method (22%), so a small difference from another such alloy may not be real."]}}, "density_of_states": {"method": "Our sums over the same levels, in r²SCAN without spin, by our plane-wave PAW DFT code, each broadened by exp(−x²/s²) with s = 0.15 eV, and counting both spins.", "known_error": "It wasn't checked against measurements. A measured Sommerfeld coefficient is larger than the bare one, by the electrons' coupling to vibrations and spins.", "at_the_fermi_level_per_ev_and_atom": 0.59}, "run_times": ["r²SCAN ground state and Kubo–Greenwood sums in our DFT code (100 atoms): 240 s on 16 vCPUs (AMD EPYC)."]}